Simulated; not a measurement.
{"title": "On CoCl₂(10-14) with one added CoCl₂ unit, one Co atom takes 2 acac in exchange for the surface's halide", "sort": "ligand exchange", "process": "A model of a step in thermal atomic layer etching. Materials and reagents are varied systematically, so this pair needn't be a known or workable etch.", "surface": "CoCl₂(10-14) with one added CoCl₂ unit. The reacting atom is the added Co. As prepared it has 4 Cl as neighbours, of which 1 Cl is terminal. But the starting surface here is a rebuilt form that a search found, 0.15 eV below the prepared one in r²SCAN+rVV10, in which the Co atom has moved 2.9 Å and has 4 Cl as neighbours.", "notation": "Each energy is that of its equation's right side less the left, so it's negative where energy is released. What isn't in square brackets is a gas. acac is acetylacetonate.", "series": [{"series": "On chlorides, heavier halides and chlorinated surfaces, a metal atom takes 2 acac in exchange for the surface's halide", "what_changes": "the surface", "here": "CoCl₂(10-14) with one added CoCl₂ unit"}, {"series": "On CoCl₂(10-14) with one added CoCl₂ unit, one Co atom takes 2 of an anionic ligand in exchange for the surface's halide", "what_changes": "the ligand", "here": "acac"}, {"series": "On CoCl₂(10-14) with one added CoCl₂ unit, one Co atom takes one acac after another", "what_changes": "their number", "here": 2}, {"series": "On chlorides, heavier halides and chlorinated surfaces, a metal atom takes as many acac as its valence", "what_changes": "the surface", "here": "CoCl₂(10-14) with one added CoCl₂ unit"}], "method": {"slab": "The slab was cut from the crystal, at r²SCAN+rVV10's lattice, as a stoichiometric and nonpolar one whose ending the learned potential PET-MAD chose. Both its sides were relaxed in r²SCAN+rVV10 before its lowest atoms were held. One formula unit was then put on top, in the lowest place that the potential found, as a model of a rough surface. Its ions start in high spin, all parallel. The searches for lower electronic states keep that order, and no Hubbard U is used. For this record DFT relaxed all but the 18 held atoms of the slab's 75 (Co₂₅Cl₅₀), in a periodic cell of 12.70 by 12.70 Å at 67° (1.49 nm²) that is 30 Å high.", "dft": "Plane-wave PAW DFT in our DFT code, with a cutoff of 570 eV (around which the plane waves fade out), the Γ point alone, Gaussian smearing of 0.02 eV and a dipole correction. Each gas is one molecule in a box, at the same cutoff. Structures were converged on r²SCAN+rVV10's own forces, to 0.03 eV/Å unless a doubt says otherwise, by our optimiser, in which a learned potential only chooses the next point. Each energy is then a single point with a search for lower electronic states, magnetic ones included. The values in HSE06-D3(BJ), rev-vdW-DF2, RPBE and ωB97M-V are such single points on r²SCAN+rVV10's structures, and not those methods' own minima or saddles. RPBE has no dispersion term, so can put a state that dispersion binds, as it does a large adsorbed molecule, far too high.", "search": "Each changed surface was searched with the potential PET-MAD-S 1.6, learned from r²SCAN without spin, with D3(BJ) added, in 144 to 480 relaxations from random starts, short hot dynamics, ligands placed anew and hops of anions. That potential was shown Mg in place of Co, and Zn for the reacting atom. The lowest forms were then annealed and ranked again by a second learned potential, for further starts. Only forms in which every ligand is whole and bonded to the reacting atom, and no other metal atom has moved by over 1.6 Å, were counted. Those counts include a deeper search, from new starts and with more moves of anions, for the surface with 2 acac on its Co atom and 2 Cl fewer and the surface without its Co atom and 2 Cl. The vacancy was also searched without the limit on moves, which gained 0.1 eV at most. More starts were then made from these states' forms and their relatives' (with other ligands, or more or fewer, on this slab or a like one), and most were first relaxed and ranked with a second learned potential. Such a start led DFT to the given form of [the starting surface]. This record's counts and times leave out that ranking, and the starts that weren't kept. Molecules' shapes and spins were searched with the learned potential OrbMol-v2. DFT relaxed the lowest one or few of each, and its own lowest is given. A lower form may exist.", "crystal": "The bulk crystal is CoCl₂ in the space group R-3m, relaxed in r²SCAN+rVV10, with a 7×7×7 mesh of k-points. It starts as a ferromagnet, and its largest moment in μB ends at 2.7 in HSE06-D3(BJ), 2.5 in RPBE, 2.5 in rev-vdW-DF2, 2.6 in r²SCAN+rVV10 and 2.7 in ωB97M-V."}, "known_errors": ["This sort missed our check against the temperatures at which chlorosilanes and TiCl₄ begin to etch fluoride powders, which tests only an order. Over 17 cases, the energy of an atom's whole removal from one flat face in r²SCAN+rVV10 put 28 of 38 like pairs (74%) in the measured order, where the mark was 75% and chance gives 50%. Those cases rest on seven slabs, and no other ligand or sort of surface was tested.", "A search with twice the effort and another seed led DFT to a form of one of the changed surfaces over 0.1 eV lower in 11 of 46 repeated cases (by up to 1.33 eV). Those repeats were made without any deeper search. On halides, slabs with 1.5 to 2.1 times the atoms changed 12 cases' energies by 0.076 eV on average (2.1% of their mean size), and by at most 0.22. VASP, on the same structures and where it found the same total moments, changed 26 cases' energies by 0.035 eV on average (1.3% of their mean size), and by at most 0.18. A finer k-mesh changed 24 cases' energies by 0.007 eV on average (0.2% of their mean size), and by at most 0.08.", "With two or more ligands on the atom, one search alone can miss a far lower form. ", "Molecules and crystals passed our check of the changes between like cases, against measured or tabulated enthalpies, which include the vibrations that these energies lack. r²SCAN+rVV10's mean errors, with their shares of the enthalpies' mean size, were 0.17 eV (5%) for 19 sublimations of halides, 0.10 eV (9%) for 13 gaseous dimers and adducts, 0.31 eV (33%) for 9 gas reactions that each exchange two to four F for Cl (half of it from InF₃ alone) and 0.33 eV (35%) for 4 reactions that form gaseous acetylacetonates. In the first two groups its values mostly lie above the enthalpies. On r²SCAN+rVV10's structures the four shares were 4, 8, 50 and 52% in HSE06-D3(BJ); 11, 10, 39 and 46% in rev-vdW-DF2; 43, 42, 41 and 53% in RPBE; 4, 5, 35 and 24% in ωB97M-V.", "Energies are electronic ones, extrapolated to no smearing, with no zero-point, thermal or entropy terms and no spin–orbit coupling. They hold for this slab and coverage, and the slab's size wasn't varied for this case.", "These are differences between minima. No barrier was calculated, nor any decomposition of the ligands, and each gas is the one written molecule, though some would condense or form larger ones."], "values": [{"quantity": "energy to take up the last ligand from its acid", "definition": "[the surface with 1 acac on its Co atom and 1 Cl fewer] + Hacac → [the surface with 2 acac on its Co atom and 2 Cl fewer] + HCl", "eV": {"r²SCAN+rVV10": 0.1, "HSE06-D3(BJ)": 0.12, "rev-vdW-DF2": 0.22, "RPBE": 0.93}, "agreement": "The 3 methods with dispersion agree on the sign, and span 0.12 eV. RPBE, without dispersion, has the same sign as r²SCAN+rVV10."}, {"quantity": "energy for the atom to leave with its ligands", "definition": "[the surface with 2 acac on its Co atom and 2 Cl fewer] → [the surface without its Co atom and 2 Cl] + Co(acac)₂", "eV": {"r²SCAN+rVV10": 1.52, "HSE06-D3(BJ)": 1.46, "rev-vdW-DF2": 1.24, "RPBE": -0.6}, "agreement": "The 3 methods with dispersion agree on the sign, and span 0.28 eV, or 18% of r²SCAN+rVV10's value. RPBE, without dispersion, has the opposite sign to r²SCAN+rVV10."}, {"quantity": "energy for the atom to leave as its plain halide", "definition": "[the starting surface] → [the surface without its Co atom and 2 Cl] + CoCl₂", "eV": {"r²SCAN+rVV10": 1.56, "HSE06-D3(BJ)": 1.38, "rev-vdW-DF2": 1.44, "RPBE": 0.37, "ωB97M-V": 1.33}, "agreement": "The 4 methods with dispersion agree on the sign, and span 0.23 eV, or 15% of r²SCAN+rVV10's value. RPBE, without dispersion, has the same sign as r²SCAN+rVV10."}, {"quantity": "energy of the whole removal from this site", "definition": "[the starting surface] + 2 Hacac → [the surface without its Co atom and 2 Cl] + Co(acac)₂ + 2 HCl", "eV": {"r²SCAN+rVV10": 0.98, "HSE06-D3(BJ)": 0.93, "rev-vdW-DF2": 1.09, "RPBE": 0.3, "ωB97M-V": 0.79}, "agreement": "The 4 methods with dispersion agree on the sign, and span 0.30 eV, or 31% of r²SCAN+rVV10's value. RPBE, without dispersion, has the same sign as r²SCAN+rVV10."}, {"quantity": "energy of the whole removal from the bulk crystal", "definition": "[one Co atom's share of the bulk crystal] + 2 Hacac → Co(acac)₂ + 2 HCl", "eV": {"r²SCAN+rVV10": 1.73, "HSE06-D3(BJ)": 1.9, "rev-vdW-DF2": 1.54, "RPBE": 0.7, "ωB97M-V": 1.83}, "agreement": "The 4 methods with dispersion agree on the sign, and span 0.36 eV, or 21% of r²SCAN+rVV10's value. RPBE, without dispersion, has the same sign as r²SCAN+rVV10."}], "notes": ["For Co(acac)₂, a form whose total moment is 2 μB smaller lies only 0.16 eV higher in r²SCAN+rVV10. The other methods didn't calculate it.", "In rev-vdW-DF2 a slab has next to no gap where r²SCAN+rVV10 gives it one, so those values are less sure.", "HSE06-D3(BJ)'s values are less sure, since the program warned of the starting surface, the surface with 1 acac on its Co atom and 1 Cl fewer, the surface with 2 acac on its Co atom and 2 Cl fewer and the surface without its Co atom and 2 Cl (dispersion reference change)."], "states": {"about": "All of these are r²SCAN+rVV10's, unless a key names another method. An atom's number is its place in the cell, and a bonded neighbour is any atom within about 1.3 times the sum of the covalent radii. Atoms' moments are Hirshfeld's. A slab's gap and edges are those of the whole thin slab at its k-points, surface states and underside included, so they aren't the material's own. Where a molecule has no bound empty level, its LUMO is a state of its box. The dipole is the whole cell's, and is positive where its positive end is on top. Numbers differ from state to state. Positions are those of the reacting atom, its ligands and their bonded neighbours, or of the atoms around a vacancy, with the vacuum along +z.", "each": [{"state": "the starting surface", "formula": "Co₂₅Cl₅₀", "other_starts_relaxed_by_dft_lie_higher_by_eV": [0.15], "bonded_neighbours_Å": {"Co73": "Cl74 2.19, Cl75 2.19, Cl63 2.30, Cl45 2.39"}, "bonds_that_tie_it_to_the_surface_Å": {"Co73": [2.19, 2.19, 2.3, 2.39]}, "bader_charges_e": {"Co73": 1.1}, "moments_muB": {"cell": 75.0, "Co73": 2.51, "sizes on the other Co": "2.62 to 2.64"}, "gap_eV": {"r²SCAN+rVV10": 1.24, "HSE06-D3(BJ)": 3.71}, "band_edges_from_the_vacuum_eV": {"r²SCAN+rVV10": {"highest_filled": -6.59, "lowest_empty": -5.35}, "HSE06-D3(BJ)": {"highest_filled": -7.79, "lowest_empty": -4.08}}, "dipole_e_Å": -0.15, "positions_Å": "Cl45 9.24 -4.32 13.93; Cl63 7.39 -1.58 14.16; Co73 8.33 -3.00 15.70; Cl74 10.11 -1.91 16.36; Cl75 6.64 -4.23 16.36"}, {"state": "the surface with 1 acac on its Co atom and 1 Cl fewer", "formula": "Co₂₅C₅H₇O₂Cl₄₉", "other_starts_relaxed_by_dft_lie_higher_by_eV": [0.0, 0.29, 0.29], "bonded_neighbours_Å": {"Co73": "O81 1.89, O75 1.94, Cl74 2.22, Cl63 2.27"}, "bonds_that_tie_it_to_the_surface_Å": {"Co73": [2.22, 2.27]}, "ligands'_bonds_to_metal_atoms_Å": ["acac: O75–Co17 2.15, O75–Co73 1.94, O81–Co73 1.89"], "rise_from_its_starting_place_Å": 0.42, "bader_charges_e": {"Co73": 1.27, "O75": -1.24, "O81": -1.2, "sum over the ligands": -0.62}, "moments_muB": {"cell": 75.0, "Co73": 2.6, "sizes on the other Co": "2.62 to 2.64"}, "gap_eV": {"r²SCAN+rVV10": 1.31, "HSE06-D3(BJ)": 3.88}, "dipole_e_Å": 0.8}, {"state": "the surface with 2 acac on its Co atom and 2 Cl fewer", "formula": "Co₂₅C₁₀H₁₄O₄Cl₄₈", "other_starts_relaxed_by_dft_lie_higher_by_eV": [0.0, 0.0, 0.03], "bonded_neighbours_Å": {"Co73": "O80 1.95, O94 1.98, O88 2.01, O74 2.09, Cl63 2.33"}, "bonds_that_tie_it_to_the_surface_Å": {"Co73": [2.33]}, "ligands'_bonds_to_metal_atoms_Å": ["acac: O74–Co17 2.10, O74–Co73 2.09, O80–Co73 1.95", "acac: O88–Co15 2.07, O88–Co73 2.01, O94–Co73 1.98"], "rise_from_its_starting_place_Å": 0.42, "bader_charges_e": {"Co73": 1.37, "O74": -1.24, "O80": -1.22, "O88": -1.24, "O94": -1.2, "sum over the ligands": -1.31}, "moments_muB": {"cell": 75.0, "Co73": 2.63, "sizes on the other Co": "2.62 to 2.64"}, "gap_eV": {"r²SCAN+rVV10": 0.88, "HSE06-D3(BJ)": 3.56}, "band_edges_from_the_vacuum_eV": {"r²SCAN+rVV10": {"highest_filled": -4.72, "lowest_empty": -3.84}, "HSE06-D3(BJ)": {"highest_filled": -6.06, "lowest_empty": -2.5}}, "dipole_e_Å": 1.06, "positions_Å": "Co15 9.73 -1.83 13.90; Co17 6.77 -3.88 13.94; Cl63 7.28 -1.49 13.81; Co73 7.60 -1.52 16.12; O74 7.12 -3.55 15.98; C75 7.38 -4.34 16.96; C76 7.54 -5.80 16.67; C77 7.48 -3.91 18.29; C78 7.28 -2.60 18.75; C79 7.24 -2.35 20.23; O80 7.12 -1.59 18.01; H81 8.21 -5.95 15.82; H82 6.58 -6.23 16.39; H83 7.92 -6.33 17.54; H84 7.67 -4.68 19.03; H85 7.41 -3.24 20.82; H86 6.26 -1.93 20.48; H87 7.98 -1.59 20.48; O88 9.56 -1.92 15.95; C89 10.36 -1.32 16.81; C90 11.53 -2.13 17.26; C91 10.14 -0.05 17.27; C92 9.07 0.81 16.87; C93 9.23 2.28 17.08; O94 8.02 0.41 16.31; H95 11.16 -3.04 17.73; H96 12.17 -1.58 17.95; H97 12.12 -2.45 16.39; H98 10.91 0.39 17.91; H99 8.27 2.78 17.02; H100 9.87 2.67 16.28; H101 9.72 2.50 18.03"}, {"state": "Hacac", "formula": "C₅H₈O₂", "bonded_neighbours_Å": {"H1": "O8 1.03"}, "bader_charges_e": {"H1": 0.65, "O8": -1.2}}, {"state": "HCl", "formula": "HCl", "bonded_neighbours_Å": {"H1": "Cl2 1.28"}, "bader_charges_e": {"H1": 0.29, "Cl2": -0.29}}, {"state": "the surface without its Co atom and 2 Cl", "formula": "Co₂₄Cl₄₈", "other_starts_relaxed_by_dft_lie_higher_by_eV": [1.27], "bonded_neighbours_Å": {"Cl62": "Co15 2.32, Co17 2.32", "Cl45": "Co7 2.42, Co17 2.49, Co15 2.49", "Co17": "Cl62 2.32, Cl63 2.32, Cl47 2.35, Cl49 2.49, Cl45 2.49", "Co15": "Cl62 2.32, Cl72 2.32, Cl44 2.35, Cl60 2.49, Cl45 2.49", "Cl72": "Co10 2.32, Co15 2.32", "Co10": "Cl61 2.32, Cl72 2.32, Cl58 2.35, Cl60 2.49, Cl59 2.49"}, "moments_muB": {"cell": 72.0, "sizes on the other Co": "2.62 to 2.64"}, "gap_eV": {"r²SCAN+rVV10": 1.56, "HSE06-D3(BJ)": 3.9}, "dipole_e_Å": 0.01, "positions_Å": "Co10 17.50 11.90 13.64; Co15 14.56 9.95 13.64; Co17 11.62 8.00 13.64; Cl45 14.06 7.51 13.74; Cl62 12.31 10.15 14.15; Cl72 15.25 12.10 14.15"}, {"state": "Co(acac)₂", "formula": "CoC₁₀H₁₄O₄", "other_starts_relaxed_by_dft_lie_higher_by_eV": [0.16], "bonded_neighbours_Å": {"Co1": "O16 1.91, O22 1.91, O2 1.91, O8 1.91"}, "bader_charges_e": {"Co1": 1.4, "O2": -1.22, "O8": -1.22, "O16": -1.22, "O22": -1.22}, "moments_muB": {"molecule": 3.0, "Co1": 2.63}, "homo_lumo_gap_eV": {"r²SCAN+rVV10": 2.22, "HSE06-D3(BJ)": 4.46}, "positions_Å": "Co1 9.95 10.79 11.21; O2 8.37 11.64 11.88; C3 8.34 12.24 13.01; C4 7.01 12.84 13.36; C5 9.41 12.37 13.90; C6 10.71 11.86 13.71; C7 11.75 12.09 14.76; O8 11.10 11.20 12.69; H9 7.02 13.34 14.32; H10 6.25 12.05 13.37; H11 6.72 13.55 12.58; H12 9.23 12.90 14.81; H13 11.37 12.65 15.61; H14 12.60 12.61 14.32; H15 12.12 11.12 15.11; O16 9.78 8.93 10.79; C17 10.05 8.46 9.63; C18 9.86 6.98 9.49; C19 10.50 9.21 8.53; C20 10.72 10.59 8.51; C21 11.20 11.24 7.24; O22 10.56 11.38 9.50; H23 10.10 6.62 8.49; H24 8.82 6.73 9.73; H25 10.49 6.46 10.22; H26 10.68 8.66 7.62; H27 12.15 11.74 7.44; H28 10.49 12.01 6.95; H29 11.33 10.53 6.43"}, {"state": "CoCl₂", "formula": "CoCl₂", "bonded_neighbours_Å": {"Co1": "Cl2 2.06, Cl3 2.06"}, "bader_charges_e": {"Co1": 1.06, "Cl3": -0.53}, "moments_muB": {"molecule": 3.0, "Co1": 2.58, "Cl2": 0.21, "Cl3": 0.21}}]}, "run_times": ["r²SCAN+rVV10 relaxation in our DFT code, with the learned potential PET-MAD choosing the steps, 15 runs (72 to 101 atoms): 349 to 1,983 s each on 16 vCPUs (AMD EPYC, AMD EPYC 9755, Intel Xeon).", "r²SCAN+rVV10 single point in our DFT code, with a search for lower electronic states, 15 runs (72 to 101 atoms): 265 to 2,139 s each on 16 vCPUs (AMD EPYC, AMD EPYC 9755, Intel Xeon, Intel Xeon 6975P-C).", "search for low forms with the learned potential PET-MAD and D3(BJ), 7 runs (72 to 101 atoms): 674 to 2,805 s each on 16 vCPUs (AMD EPYC, Intel Xeon).", "search for low forms with the learned potential PET-MAD and D3(BJ) (75 atoms): 936 s on 32 vCPUs (AMD EPYC).", "rev-vdW-DF2 single point in our DFT code, with a search for lower electronic states, 5 runs (72 to 101 atoms): 110 to 988 s each on 16 vCPUs (AMD EPYC, AMD EPYC 9755, Intel Xeon).", "RPBE single point in our DFT code, with a search for lower electronic states, 5 runs (72 to 101 atoms): 76 to 450 s each on 16 vCPUs (AMD EPYC, AMD EPYC 9755, Intel Xeon 6975P-C).", "HSE06-D3(BJ) single point in our DFT code, with a search for lower electronic states, 3 runs (72 to 75 atoms): 45 to 46 s each on one H100.", "ωB97M-V single point in our DFT code, with a search for lower electronic states, 2 runs (72 to 75 atoms): 138 to 149 s each on one H100.", "anneals by molecular dynamics, and relaxations with a learned potential, and not DFT, 4 runs (72 to 101 atoms): 70 to 146 s each on one shared H100.", "HSE06-D3(BJ) single point in our DFT code, with a search for lower electronic states (88 atoms): 46 s on one H200.", "ωB97M-V single point in our DFT code, with a search for lower electronic states, 2 runs (72 to 88 atoms): 126 to 142 s each on one H200.", "HSE06-D3(BJ) single point in our DFT code, with a search for lower electronic states (101 atoms): 3,241 s on 16 vCPUs (Intel Xeon 6975P-C).", "search for a molecule's low forms with the learned potential OrbMol-v2, 4 runs (2 to 29 atoms): 9 to 918 s each on 8 vCPUs (AMD EPYC).", "r²SCAN+rVV10 relaxation of a molecule in our DFT code, with the learned potential OrbMol-v2 choosing the steps, 5 runs (2 to 29 atoms): 13 to 1,839 s each on 16 vCPUs (AMD EPYC).", "r²SCAN+rVV10 single point of a molecule in our DFT code, with a search for lower electronic states, 3 runs (2 to 15 atoms): 37 to 79 s each on 8 vCPUs (AMD EPYC).", "rev-vdW-DF2 single point of a molecule in our DFT code, with a search for lower electronic states, 3 runs (2 to 15 atoms): 21 to 40 s each on 8 vCPUs (AMD EPYC).", "RPBE single point of a molecule in our DFT code, with a search for lower electronic states, 3 runs (2 to 15 atoms): 9 to 25 s each on 8 vCPUs (AMD EPYC).", "HSE06-D3(BJ) single point of a molecule in our DFT code, with a search for lower electronic states, 3 runs (3 to 29 atoms): 13 to 18 s each on one H200.", "ωB97M-V single point of a molecule in our DFT code, with a search for lower electronic states, 3 runs (3 to 29 atoms): 21 to 51 s each on one H200.", "HSE06-D3(BJ) single point of a molecule in our DFT code, with a search for lower electronic states (2 atoms): 17 s on 8 vCPUs (AMD EPYC).", "ωB97M-V single point of a molecule in our DFT code, with a search for lower electronic states (2 atoms): 60 s on 8 vCPUs (AMD EPYC).", "r²SCAN+rVV10 single point of a molecule in our DFT code, with a search for lower electronic states, 2 runs (29 atoms): 130 to 264 s each on 16 vCPUs (AMD EPYC).", "rev-vdW-DF2 single point of a molecule in our DFT code, with a search for lower electronic states (29 atoms): 48 s on 16 vCPUs (AMD EPYC).", "RPBE single point of a molecule in our DFT code, with a search for lower electronic states (29 atoms): 35 s on 16 vCPUs (AMD EPYC).", "r²SCAN+rVV10 single point of the bulk crystal in our DFT code, with a search for lower electronic states (3 atoms): 8 s on 16 vCPUs (AMD EPYC).", "rev-vdW-DF2 single point of the bulk crystal in our DFT code, with a search for lower electronic states (3 atoms): 6 s on 16 vCPUs (AMD EPYC).", "RPBE single point of the bulk crystal in our DFT code, with a search for lower electronic states (3 atoms): 6 s on 16 vCPUs (AMD EPYC).", "HSE06-D3(BJ) single point of the bulk crystal in our DFT code, with a search for lower electronic states (3 atoms): 100 s on 16 vCPUs (AMD EPYC).", "ωB97M-V single point of the bulk crystal in our DFT code, with a search for lower electronic states (3 atoms): 30 s on one H200."]}